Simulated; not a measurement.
{"formula": "AlO(OH)", "space_group": "Pmn2_1", "property": "relaxed structure and ground state", "method": {"name": "MS2", "program": "VASP 6.6.1", "in_general": "The crystal is relaxed with density functional theory in VASP, a plane-wave PAW code, using MS2, a meta-GGA functional, with spin. DFT starts from a learned potential's guess (PET-MAD or PET-OMat) where that lies near the starting structure, and from the starting structure too where the guess goes far. A few collinear magnetic orders are tried wherever a moment survives, and the relaxation keeps the starting symmetry unless such an order lowers it. All this is at 0 K, for perfectly ordered crystals, without zero-point energy, spin–orbit coupling, a Hubbard U or long-range dispersion forces. VASP gives the energies, forces and stresses, and our own optimiser moves the atoms and the cell, with the stress corrected for the finite cutoff. In our tests, runs on one structure settled in states up to 0.17 eV per atom apart, and volumes were up to 8% too small."}, "values": {"volume_Å3_per_atom": 7.12, "density_g_per_cm3": 3.5, "formation_energy_eV_per_atom": -2.338, "band_gap_eV": 6.26, "least_direct_gap_eV": 6.32, "magnetic_order": "none"}, "structure": {"cell": {"a": 2.83, "b": 4.259, "c": 4.724}, "sites": [["Al", "2a", 0, 0.2187, 0], ["O", "2a", 0, -0.0046, 0.3365], ["O", "2a", 0, 0.5067, 0.6471], ["H", "2a", 0, 0.3188, 0.5201]], "relaxed_in": "MS2", "starting_structure": "a measured one from the Crystallography Open Database", "before_relaxation": {"space_group": "Pmn2_1", "cell": {"a": 2.832, "b": 4.224, "c": 4.712}, "sites": [["Al", "2a", 0, 0.2251, 0], ["O", "2a", 0, 0.0013, 0.344], ["O", "2a", 0, 0.5008, 0.647], ["H", "2a", 0, 0.3002, 0.5166]]}}, "measured": ["Measured at an unlisted temperature: a = 2.832 Å, b = 4.224 Å and c = 4.712 Å (Komatsu et al., Physics and Chemistry of Minerals 38, 727, 2011; COD 1544547). That crystal was made under high pressure. The relaxed volume is 1.0% larger. In the measured cell, the relaxed fractional coordinates put every atom within 0.09 Å of its measured place."], "notes_on_the_results": {"notes": ["Relaxed AlO(OH): space group Pmn2_1, 8 atoms in the primitive cell, 7.12 Å³ per atom, 3.50 g/cm³", "Neighbours: Al has 6 O (3 at 1.85, 2 at 1.96 and 1 at 2.07 Å) [AlO₆ octahedron, uneven bonds, angles 84 to 100°]. O1 has 1 H at 1.63 Å on another atom and 3 Al at 1.85 Å. O2 has 1 H at 1.00 Å and 3 Al (2 at 1.96 and 1 at 2.07 Å). H has 1 O at 1.00 Å, and faces 1 O at 1.63 Å (O–H···O 175°). The shortest Al–Al distance is 2.83 Å.", "Formation energy: −2.338 eV per atom, from fcc Al (space group Fm-3m), O₂ molecules and H₂ molecules.", "Magnetism: no moments survive from a start with parallel spins.", "Band gap (MS2): 6.26 eV, indirect, from the zone-boundary point k = (0, 0.5, 0) to Γ. The least direct gap is 6.32 eV, at Γ. Here k is in the reciprocal axes of the conventional cell."]}, "run_times": {"this_calculation": ["VASP, MS2 single point, 2 runs (8 atoms): 39 s (90 k-points, spin-polarised, light settings) and 39 s (350 k-points) on 4 vCPUs (AMD EPYC).", "The learned potential PET-OMat, finite-difference Hessian to precondition DFT's relaxation (8 atoms): 12 s on 4 vCPUs (AMD EPYC).", "VASP, MS2 relaxation (8 atoms, 90 k-points, 5 steps): 80 s on 4 vCPUs (AMD EPYC).", "VASP, MS2 single point with band energies (8 atoms, 144 k-points, bands at 192 k-points): 2.7 min on 4 vCPUs (AMD EPYC).", "Together these used 22 vCPU-minutes."]}}